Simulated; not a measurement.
{"formula": "Y2RuZn6", "space_group": "P-3m1", "property": "Mössbauer parameters", "of": {"nucleus": "99Ru"}, "method": {"name": "r²SCAN", "program": "dft", "known_error": "In our tests its isomer shifts missed 11 measured ones by 0.06 mm/s on average, of a range of 1.9."}, "notes": ["The parameters are for atoms at rest. Velocities are for the γ ray of 89.4 keV. The coupling is eQVzz, for the excited level's tabulated quadrupole moment Q of +231 mb (Stone, IAEA, INDC(NDS)-0833, 2021).", "The isomer shift is against Ru metal, from the density at the nucleus by a straight line that is fitted to the measured shifts of 11 sites. Four of those are complex ions, which we calculated in salts of our own choice. We haven't compared this nucleus's calculated couplings with measured ones."], "values": {"sites": {"Ru": {"isomer_shift_mm_per_s": -0.37, "quadrupole_coupling_mm_per_s": 0.28, "Vzz_1e21_V_per_m2": 3.61, "asymmetry": 0, "Vzz_axis": "along c"}}}, "structure": {"cell": {"a": 5.616, "c": 5.729}, "sites": [["Y", "2d", "1/3", "2/3", 0.1471], ["Ru", "1a", 0, 0, 0], ["Zn", "6i", 0.1765, 0.8235, 0.6686]], "relaxed_in": "r²SCAN", "starting_structure": "a calculated one from the Alexandria database"}, "ground_state": {"method": "r²SCAN", "program": "dft", "energy_above_hull_meV_per_atom": 29, "magnetic_order": "none"}, "notes_on_the_results": {"notes": ["By Löwdin's projections, Ru's d orbitals hold 7.84 electrons, and dxy + dx²−y² − (dxz + dyz)/2 − dz² is −0.01, with z along the axis of Vzz. These counts move charge from anions to cations, so they compare only between sites with like neighbours, and to about 0.03 electron. A positive imbalance makes Vzz more positive, but uneven p orbitals, which aren't counted, often outweigh it."]}, "run_times": {"this_property": ["r²SCAN single point with electric field gradients, 2 runs (9 atoms): 11 s (1,617 k-points) and 18 s (3,150 k-points) on 16 vCPUs (AMD EPYC).", "r²SCAN single point (9 atoms, 675 k-points): 27 s on 4 vCPUs (AMD EPYC).", "Together these used 9.5 vCPU-minutes."]}}